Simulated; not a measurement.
{"material": "amorphous Nd₀.₆Al₀.₄O₁.₅ on InAlAs₂", "family": "amorphous insulators on silicon, germanium and other cubic channels", "design": {"channel": "InAlAs2", "host": "Nd", "guest": "Al", "share": 0.4, "nitrogen": 0}, "what": "one cell of amorphous Nd₀.₆Al₀.₄O₁.₅", "formula": "Al16Nd24O60", "method": "Quenched from the melt with the learned potential PET-MAD, which also gave the vibrations, and relaxed with its cell in r²SCAN (our DFT code). The gap with vibrations is from one snapshot, so its difference from the gap at rest is noisy. A gap is at Γ. It passes over one filled level for every 20 anions, and up to as many empty ones that are spread over fewer than ten atoms. The optical permittivity is from r²SCAN in VASP.", "check_against_measurements": {"summary": "This method failed its check, against internal photoemission from one group on 12 channels and photoemission from seven groups on silicon. Between channels, a change in the insulator's conduction edge over the channel's valence edge was 0.68 eV off (root mean square), where 0.5 was allowed and predicting no change gives 0.70. A change of insulator was 0.69 eV off for electrons, against 0.64, and 0.87 for holes, against 0.92. Without silica, both were about twice as far off as predicting no change. Against internal photoemission, the conduction edges of insulators other than silica lay 0.5 eV too low on silicon, on average, and 0.5 eV too high on germanium. Barriers for holes were 0.7 eV too high on average, and Al₂O₃'s and HfO₂'s on silicon 0.9 to 2.3 eV too high. Nine of the alloy channels weren't compared, SiGe among them. The channel's gap, which the barrier for electrons subtracts, is unchecked, as are the density, the permittivity and the bonds.", "properties": {}}, "known_limit": "Where our DFT code holds a lanthanide's 4f shell in the core, it uses pslibrary's PAW files with an added f projector. That projector was set by agreement with VASP, so a repeat in VASP isn't wholly independent.", "caveats": ["The learned potential treated Nd as La. DFT has Nd with its 4f shell in the core, so the edges leave out any 4f levels.", "By our own rule, a cell is partly crystallised if its cations' strongest Bragg peak is over half a perfect crystal's. Glassy ones have 0.15 to 0.4 of it, and some lie between.", "The hybrid's gaps of these glasses can miss those of real films by about 2 eV either way. Silica's is 9.9 eV against a measured 8.9 (Afanas'ev and Stesmans, 2000)."], "quench_ps": 13.8, "partly_crystallised": false, "density_g_cm3": 5.546, "optical_permittivity_zz": 3.62, "gap_ev": {"r2scan": 4.13, "hse06": 5.095, "dielectric_dependent_pbe0": 6.066, "dielectric_dependent_pbe0_with_vibrations": 5.876}, "cations": {"Al": {"anions_around": 4.125, "median_bond_angstrom": 1.775}, "Nd": {"anions_around": 6.625, "median_bond_angstrom": 2.415}}, "largest_force_left_ev_angstrom": 0.022, "structure_from_learned_potential": {"lattice_angstrom": [[11.507, 0.0, 0.0], [0.0, 11.507, 0.0], [0.0, 0.0, 11.507]], "sites_fractional": [["O", 0.564, 0.2063, 0.1825], ["Nd", 0.3577, 0.7613, 0.6259], ["O", 0.3397, 0.6256, 0.9657], ["O", 0.4104, 0.4451, 0.5435], ["Nd", 0.2936, 0.7444, 0.2995], ["Nd", 0.8122, 0.469, 0.9668], ["O", 0.5419, 0.2452, 0.4554], ["Nd", 0.4293, 0.0403, 0.4943], ["O", 0.9963, 0.2436, 0.1309], ["O", 0.1852, 0.7119, 0.4722], ["Al", 0.8403, 0.2619, 0.4357], ["O", 0.4257, 0.5849, 0.2023], ["Nd", 0.2775, 0.3788, 0.6937], ["O", 0.3036, 0.235, 0.5197], ["O", 0.6821, 0.8118, 0.8301], ["Al", 0.2379, 0.5924, 0.8537], ["Al", 0.4113, 0.3221, 0.4575], ["Nd", 0.5558, 0.9676, 0.7861], ["O", 0.6177, 0.7003, 0.2518], ["Al", 0.5959, 0.336, 0.1052], ["O", 0.1416, 0.708, 0.841], ["O", 0.934, 0.0857, 0.9543], ["Nd", 0.0678, 0.2508, 0.9354], ["Al", 0.512, 0.5568, 0.5277], ["O", 0.9391, 0.8263, 0.9266], ["O", 0.4735, 0.1243, 0.6978], ["O", 0.993, 0.5891, 0.9973], ["O", 0.4977, 0.7996, 0.0717], ["O", 0.8547, 0.9116, 0.5907], ["Nd", 0.7763, 0.9542, 0.3995], ["Nd", 0.1583, 0.0542, 0.1973], ["O", 0.7086, 0.4439, 0.7894], ["Al", 0.5395, 0.6634, 0.1238], ["O", 0.1523, 0.9807, 0.9512], ["O", 0.9077, 0.47, 0.1983], ["O", 0.4515, 0.8668, 0.3435], ["O", 0.3267, 0.5804, 0.7315], ["O", 0.4501, 0.0283, 0.97], ["O", 0.2344, 0.2117, 0.8162], ["Nd", 0.4101, 0.2167, 0.9248], ["Nd", 0.2165, 0.0232, 0.7551], ["Al", 0.3095, 0.2516, 0.2448], ["Al", 0.004, 0.9528, 0.9792], ["O", 0.9924, 0.9326, 0.1349], ["O", 0.4464, 0.6727, 0.4501], ["O", 0.5981, 0.0428, 0.3619], ["Nd", 0.7456, 0.7422, 0.6582], ["O", 0.9083, 0.5851, 0.4931], ["Nd", 0.2883, 0.4672, 0.0823], ["Nd", 0.3118, 0.8336, 0.9803], ["O", 0.3595, 0.8754, 0.7939], ["O", 0.7797, 0.3434, 0.5474], ["O", 0.5184, 0.888, 0.6032], ["O", 0.0965, 0.4093, 0.5872], ["O", 0.6909, 0.7739, 0.4522], ["O", 0.9393, 0.8452, 0.3581], ["O", 0.7617, 0.2129, 0.3157], ["Nd", 0.899, 0.4536, 0.6736], ["Al", 0.9949, 0.6907, 0.8802], ["O", 0.119, 0.4792, 0.2069], ["O", 0.6292, 0.4449, 0.204], ["O", 0.8745, 0.6993, 0.1723], ["Al", 0.5083, 0.482, 0.2862], ["O", 0.2789, 0.2536, 0.0927], ["O", 0.4664, 0.3565, 0.7807], ["Nd", 0.8105, 0.1417, 0.1042], ["O", 0.0937, 0.7035, 0.2145], ["Al", 0.8758, 0.0583, 0.642], ["Nd", 0.5277, 0.5363, 0.8415], ["O", 0.5698, 0.6183, 0.6519], ["Nd", 0.103, 0.1993, 0.4841], ["O", 0.8955, 0.6342, 0.777], ["O", 0.2024, 0.4473, 0.8924], ["O", 0.8844, 0.1285, 0.4999], ["Nd", 0.4976, 0.988, 0.1748], ["O", 0.7162, 0.2984, 0.0207], ["O", 0.7118, 0.9652, 0.1343], ["Al", 0.0039, 0.5865, 0.1496], ["O", 0.748, 0.1069, 0.7109], ["Nd", 0.7729, 0.5764, 0.3246], ["O", 0.2789, 0.8979, 0.1735], ["O", 0.3537, 0.1139, 0.2867], ["O", 0.3951, 0.3701, 0.3067], ["O", 0.1648, 0.2675, 0.2971], ["O", 0.6373, 0.6113, 0.0152], ["Nd", 0.7441, 0.8008, 0.0221], ["Al", 0.5561, 0.762, 0.3828], ["Nd", 0.6303, 0.2695, 0.673], ["Al", 0.0257, 0.3515, 0.2361], ["O", 0.1094, 0.0248, 0.3849], ["Al", 0.9771, 0.8052, 0.2185], ["O", 0.0316, 0.0573, 0.6655], ["O", 0.5927, 0.5045, 0.4118], ["O", 0.477, 0.3877, 0.0242], ["O", 0.2567, 0.9384, 0.5747], ["Nd", 0.0839, 0.5371, 0.4352], ["Al", 0.6117, 0.1912, 0.3287], ["O", 0.9407, 0.3638, 0.8517], ["Nd", 0.062, 0.8793, 0.5143], ["O", 0.9674, 0.3311, 0.3818]]}, "structure_after_r2scan": {"lattice_angstrom": [[11.131, 0.015, 0.058], [0.015, 11.526, 0.082], [0.058, 0.082, 11.329]], "sites_fractional": [["O", 0.56, 0.2044, 0.1791], ["Nd", 0.368, 0.7638, 0.6279], ["O", 0.343, 0.6324, 0.9722], ["O", 0.4063, 0.4406, 0.5468], ["Nd", 0.2946, 0.746, 0.2981], ["Nd", 0.8167, 0.4676, 0.9627], ["O", 0.5407, 0.2368, 0.4611], ["Nd", 0.4346, 0.0363, 0.4934], ["O", 0.9966, 0.2383, 0.1314], ["O", 0.1841, 0.713, 0.4712], ["Al", 0.8335, 0.2628, 0.4363], ["O", 0.4163, 0.583, 0.2051], ["Nd", 0.2707, 0.3844, 0.701], ["O", 0.2962, 0.2297, 0.5328], ["O", 0.6808, 0.8127, 0.8338], ["Al", 0.2415, 0.5998, 0.857], ["Al", 0.4061, 0.3156, 0.465], ["Nd", 0.562, 0.9701, 0.7901], ["O", 0.615, 0.6932, 0.2468], ["Al", 0.5967, 0.337, 0.1053], ["O", 0.1448, 0.7168, 0.8389], ["O", 0.9261, 0.0852, 0.949], ["Nd", 0.0612, 0.2389, 0.9315], ["Al", 0.5098, 0.5534, 0.5314], ["O", 0.9341, 0.8277, 0.9272], ["O", 0.4556, 0.1162, 0.6984], ["O", 0.9912, 0.5904, 0.9909], ["O", 0.4978, 0.8019, 0.0723], ["O", 0.86, 0.9114, 0.5957], ["Nd", 0.7826, 0.95, 0.4049], ["Nd", 0.1539, 0.0608, 0.203], ["O", 0.7078, 0.4409, 0.7862], ["Al", 0.5314, 0.66, 0.1174], ["O", 0.1545, 0.9866, 0.9369], ["O", 0.9038, 0.468, 0.1879], ["O", 0.4534, 0.8671, 0.3464], ["O", 0.3325, 0.5838, 0.7322], ["O", 0.4532, 0.0316, 0.9699], ["O", 0.2338, 0.2191, 0.8202], ["Nd", 0.4065, 0.2194, 0.9299], ["Nd", 0.2408, 0.0344, 0.7469], ["Al", 0.3115, 0.2494, 0.2467], ["Al", 0.0034, 0.9548, 0.9732], ["O", 0.9966, 0.9372, 0.1322], ["O", 0.4451, 0.6702, 0.4499], ["O", 0.6032, 0.0402, 0.36], ["Nd", 0.7394, 0.747, 0.6571], ["O", 0.9038, 0.5797, 0.4858], ["Nd", 0.2862, 0.4661, 0.083], ["Nd", 0.3088, 0.8386, 0.9807], ["O", 0.3682, 0.8765, 0.7945], ["O", 0.772, 0.3417, 0.5509], ["O", 0.5384, 0.8851, 0.6044], ["O", 0.0936, 0.4097, 0.5884], ["O", 0.6998, 0.7696, 0.4452], ["O", 0.9497, 0.8451, 0.3572], ["O", 0.7623, 0.2156, 0.3097], ["Nd", 0.8922, 0.4578, 0.6677], ["Al", 0.992, 0.6953, 0.8741], ["O", 0.1194, 0.4795, 0.2148], ["O", 0.6296, 0.4432, 0.2055], ["O", 0.8764, 0.7001, 0.1728], ["Al", 0.5065, 0.4823, 0.2906], ["O", 0.276, 0.2533, 0.0937], ["O", 0.4663, 0.3511, 0.7811], ["Nd", 0.8067, 0.1407, 0.1057], ["O", 0.1034, 0.7041, 0.2011], ["Al", 0.8762, 0.0578, 0.6473], ["Nd", 0.5277, 0.5309, 0.8409], ["O", 0.5696, 0.6197, 0.6534], ["Nd", 0.0962, 0.2018, 0.4892], ["O", 0.8933, 0.6387, 0.7674], ["O", 0.2074, 0.4539, 0.8958], ["O", 0.8763, 0.1285, 0.5028], ["Nd", 0.496, 0.9868, 0.1754], ["O", 0.7195, 0.2978, 0.0185], ["O", 0.7104, 0.9645, 0.1319], ["Al", 0.004, 0.5878, 0.1453], ["O", 0.7403, 0.1011, 0.718], ["Nd", 0.7731, 0.5734, 0.32], ["O", 0.2785, 0.9054, 0.1737], ["O", 0.3567, 0.1128, 0.2936], ["O", 0.3943, 0.367, 0.3116], ["O", 0.1622, 0.2638, 0.2993], ["O", 0.6368, 0.6075, 0.0101], ["Nd", 0.7389, 0.7983, 0.0262], ["Al", 0.5594, 0.759, 0.3799], ["Nd", 0.6264, 0.2662, 0.6761], ["Al", 0.0233, 0.3493, 0.2359], ["O", 0.1052, 0.0302, 0.3903], ["Al", 0.9833, 0.8063, 0.2146], ["O", 0.0387, 0.0638, 0.665], ["O", 0.5958, 0.5014, 0.416], ["O", 0.4754, 0.3907, 0.0233], ["O", 0.2655, 0.9338, 0.5718], ["Nd", 0.0871, 0.5364, 0.4342], ["Al", 0.6092, 0.1879, 0.3272], ["O", 0.9464, 0.3665, 0.8445], ["Nd", 0.0682, 0.8823, 0.5179], ["O", 0.9634, 0.3352, 0.3841]]}, "run_times": ["r²SCAN and HSE06 on the channel's crystal in our DFT code (8 atoms): 322 s on 16 vCPUs (Intel Xeon).", "melt, quench and vibrations of the glass with PET-MAD, 6 runs (100 atoms): 2,372 to 2,527 s each on 4 vCPUs (AMD EPYC).", "r²SCAN relaxation of the glass in our DFT code, 6 runs (100 atoms): 138 to 593 s each on 16 vCPUs (AMD EPYC, Intel Xeon).", "levels of the glass in our DFT code, once with HSE06 and twice with dielectric-dependent PBE0, 6 runs (100 atoms): 225 to 535 s each on 16 vCPUs (AMD EPYC, Intel Xeon).", "melt and quench of the insulator on the channel with PET-MAD, 10 runs (245 atoms): 503 to 3,992 s each on 16 vCPUs (AMD EPYC, Intel Xeon).", "r²SCAN relaxation of the stack in our DFT code, 10 runs (245 atoms): 330 to 932 s each on 16 vCPUs (Intel Xeon)."]}